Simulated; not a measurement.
{"formula": "Li2O", "space_group": "Fm-3m", "property": "relaxed structure and ground state", "method": {"name": "r²SCANh", "program": "dft", "in_general": "The crystal is relaxed with density functional theory in a plane-wave PAW code, using r²SCANh, a hybrid of r²SCAN with a tenth of exact exchange, with spin. DFT starts from a learned potential's guess (PET-MAD or PET-OMat) where that lies near the starting structure, and from the starting structure too where the guess goes far. A few collinear magnetic orders are tried wherever a moment survives, and the relaxation keeps the starting symmetry unless such an order lowers it. All this is at 0 K, for perfectly ordered crystals, without zero-point energy, spin–orbit coupling, a Hubbard U or long-range dispersion forces. Here r²SCAN relaxes each crystal first and searches its magnetic orders. r²SCANh then relaxes it again on a coarser k-mesh, and its energy is corrected to the usual mesh by the change that r²SCAN shows between the two. That leaves an error of about 2 meV per atom in an insulator, and up to 20 in a metal. Where both functionals give a crystal no moments and a gap of over 0.15 eV, and r²SCAN shows that the coarser mesh displaces its structure, that is corrected in the same way."}, "values": {"volume_Å3_per_atom": 7.89, "density_g_per_cm3": 2.1, "formation_energy_eV_per_atom": -1.993, "band_gap_eV": 6.61, "least_direct_gap_eV": 7.13, "magnetic_order": "none"}, "structure": {"cell": {"a": 4.559}, "sites": [["Li", "8c", 0.25, 0.25, 0.25], ["O", "4a", 0, 0, 0]], "relaxed_in": "r²SCANh", "starting_structure": "a measured one from the Crystallography Open Database", "before_relaxation": {"space_group": "Fm-3m", "cell": {"a": 4.614}, "sites": [["Li", "8c", 0.25, 0.25, 0.25], ["O", "4a", 0, 0, 0]]}}, "measured": ["Measured at an unlisted temperature: a = 4.614 Å (David et al., Journal of the American Chemical Society, 2007; COD 4121514). The relaxed volume is 3.5% smaller."], "notes_on_the_results": {"notes": ["Relaxed Li₂O: space group Fm-3m, 3 atoms in the primitive cell, 7.89 Å³ per atom, 2.10 g/cm³", "Neighbours: Li has 4 O at 1.97 Å [LiO₄ tetrahedron]. O has 8 Li at 1.97 Å [OLi₈ cube]. The shortest Li–Li distance is 2.28 Å.", "Formation energy: −1.993 eV per atom, from bcc Li (space group Im-3m) and O₂ molecules.", "Magnetism: no moments.", "r²SCAN had relaxed the crystal to 7.97 Å³ per atom.", "Band gap (r²SCANh): 6.61 eV, indirect, from Γ to X. The least direct gap is 7.13 eV, at Γ. On this structure r²SCAN's gap is 5.79 eV, and its least direct gap is 6.28 eV."]}, "run_times": {"this_calculation": ["r²SCAN single point, 4 runs (3 atoms): from 1 s to 2 s (both of those: 12×12×12 k-mesh) on 4 vCPUs (Intel Xeon), summing to 6 s.", "r²SCAN relaxation (3 atoms, 7×7×7 k-mesh, 5 steps): 2 s on 4 vCPUs (Intel Xeon).", "r²SCANh relaxation (3 atoms, 5×5×5 k-mesh, 4 steps): 4 s on 16 vCPUs (Intel Xeon).", "r²SCAN single point with band energies, 3 runs (3 atoms, 7×7×7 k-mesh): from 1 s (bands at 6 k-points) to 2 s (bands at 18 k-points) on 4 vCPUs (Intel Xeon), summing to 5 s.", "r²SCANh single point with band energies (3 atoms, 6×6×6 k-mesh, bands at 1 k-point): 2 s on 16 vCPUs (Intel Xeon).", "Together these used 2.5 vCPU-minutes."]}}